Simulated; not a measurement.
{"formula": "PrCo2P2", "space_group": "I4/mmm", "property": "relaxed structure and formation energy", "method": {"name": "r²SCAN", "program": "our DFT code", "known_error": "On magnetic metals in our tests, it missed measured formation enthalpies by 0.08 eV per atom and volumes by 2% on average. Its competing phases and elements may have used any of our builds. Put on one zero, their energies agreed within 0.13 meV per atom in nine of ten, but about one magnetic run in fifty ended in another state."}, "notes": ["A learned potential took the relaxation's first steps, and DFT finished it. No distortion of lower symmetry was looked for, except any that an order of spins or orbitals brings, so the crystal may be unstable against one.", "The hull is built from a list of measured and predicted phases of these elements, in the same method. Most of those were relaxed by a learned potential and then loosely by DFT, which in a few left the potential's cell as it was.", "The states at the Fermi level are averaged over about 0.1 eV.", "The formation energy is relative to double hcp Pr, ferromagnetic fcc Co (lower in r²SCAN than its usual form) and black P (measured enthalpies usually start from red P or else from white P, which lies higher).", "Pr is calculated as trivalent, with its 4f electrons held in the core, so their moment and levels are left out. Its PAW file is pslibrary's, regenerated with an added f projector that was set by agreement with VASP.", "Holding 4f in the core leaves false steps in formation energy from one lanthanide to the next. The energy above the hull mostly cancels these steps. r²SCAN puts the magnetic metals Cr, Fe and Co too low in energy beside many of their compounds, so one that has been made can seem unstable, most of all where that element is among its competing phases. In our tests, the formation energies of CoSb, Co₂P, Zr₂Co, HfCo₂, FeGe, FeSi and Cr₃Si lay about 0.1 to 0.2 eV per atom above measured ones, but those of Pt's alloys with Cr or Fe (CrPt₃, FePt, FePt₃ and Fe₃Pt) lay about as far below. A frozen 4f shell overstates the lanthanides' contraction.", "r²SCAN can give a metal moments that are too large, or that the real one lacks, and can choose the wrong order."], "caution": "Some of these results are doubtful; see the notes after them.", "structure": {"cell": {"a": 3.849, "c": 10.407}, "sites": [["Pr", "2a", 0, 0, 0], ["Co", "4d", 0, 0.5, 0.25], ["P", "4e", 0, 0, 0.3545]], "relaxed_in": "r²SCAN", "before_relaxation": {"source": "a calculated one from the Materials Project", "space_group": "I4/mmm", "cell": {"a": 3.852, "c": 10.351}, "sites": [["Pr", "2a", 0, 0, 0], ["Co", "4d", 0, 0.5, 0.25], ["P", "4e", 0, 0, 0.3552]]}}, "values": {"formation_energy_eV_per_atom": -0.978, "energy_above_hull_meV_per_atom": 1, "band_gap_eV": 0.0, "states_at_fermi_level_per_eV_per_atom": 0.47, "unenhanced_sommerfeld_coefficient_mJ_per_K2_per_mol_of_atoms": 1.11, "density_g_per_cm3": 6.91, "volume_Å3_per_atom": 15.42, "magnetic_order_without_4f_moments": "ferromagnetic", "kind_of_order_is_decided_in_this_method": true, "net_moment_without_4f_moments_μB_per_formula_unit": 1.71, "dimensions_of_bonding": 3, "is_polar": false, "nearest_neighbours_Å": {"Co–P": 2.21, "Pr–P": 3.11}, "neighbours": {"Pr": "8 P at 3.11 Å, 8 Co at 3.24 Å and 4 Pr at 3.85 Å [distorted PrP₈ cube; 2 more P at 3.69 Å]", "Co": "4 P at 2.21 Å, 4 Co at 2.72 Å and 4 Pr at 3.24 Å [CoP₄ tetrahedron, angles 104 to 121°]", "P": "4 Co at 2.21 Å and 4 Pr at 3.11 Å"}, "lowest_mixture_of_other_formulas": [{"formula": "Co2P", "space_group": "Fm-3m", "share_of_atoms": 0.6, "formation_energy_eV_per_atom": -0.455, "structure_is_by_analogy": true}, {"formula": "PrP", "space_group": "Fm-3m", "share_of_atoms": 0.4, "formation_energy_eV_per_atom": -1.764, "structure_is_from": "the Materials Project"}], "energy_above_that_mixture_meV_per_atom": 1}, "measured": ["The measured magnetic order is antiferromagnetic, of both Pr and Co moments, at 1.5 K, by neutron diffraction, on a polycrystal (Tan et al., Physical Review B, 2017). The calculation holds the 4f electrons of Pr in the core, and so leaves out their moments. Where those moments order, they can change the other spins' order too, so the calculated order may be one that the real crystal has only when it is warmer.", "The measured ordered moment of its Co atoms is 0.82 μB, at 1.5 K, by neutron diffraction, on a polycrystal (Tan et al., Physical Review B, 2017).", "The measured ordered moment of its Pr atoms is 2.75 μB, at 1.5 K, by neutron diffraction, on a polycrystal (Tan et al., Physical Review B, 2017). The calculation holds the 4f electrons of Pr in the core, and so leaves out their moments.", "The measured Néel temperature of its Co atoms is 305 K (quoted by Kovnir et al., Physical Review B, 2013).", "The measured direction of the moments is along c, at 1.5 K, by neutron diffraction, on a polycrystal (Tan et al., Physical Review B, 2017). The calculation holds the 4f electrons of Pr in the core, and so leaves out their moments.", "A real order can be non-collinear, or repeat over a longer distance than any of the few arrangements that are calculated.", "An ordered moment that is measured by neutrons includes the orbital part, and in an antiferromagnet is lowered by zero-point fluctuations of the spins, while a calculated one is the spin within a sphere."], "notes_on_the_results": {"notes": ["Through its 8 P, Pr shares faces with 4 Pr, edges with 4 Pr and 8 Co, and corners with 16 Co. Through its 4 P, Co shares edges with 4 Pr and 4 Co, and corners with 8 Pr and 4 Co (Co–P–Co 121°).", "The Co₂P in the mixture lies 50 meV per atom below a measured form, which is in space group Pnma (COD 9009202).", "Learned potentials relaxed some other structures of this formula and put them higher, and DFT didn't calculate them, so one may still be lower."]}, "run_times": {"relaxation_and_ground_state": ["Our DFT code, r²SCAN single point, 6 runs: from 6 s (5 atoms, 147 k-points, spin-polarised) to 22 s (5 atoms, 1,200 k-points, spin-polarised) on 4 vCPUs (AMD EPYC), summing to 71 s.", "Our DFT code, r²SCAN single point, 5 runs (spin-polarised): from 11 s (10 atoms, 288 k-points, light settings) to 16 s (10 atoms, 640 k-points) on 16 vCPUs (AMD EPYC), summing to 67 s.", "Our DFT code, r²SCAN relaxation (5 atoms, 512 k-points, spin-polarised, 6 steps): 19 s on 4 vCPUs (AMD EPYC).", "Our DFT code, r²SCAN single point, 4 runs (spin-polarised, light settings): from 18 s to 39 s (both of those: 10 atoms, 288 k-points) on 4 vCPUs (AMD EPYC), summing to 98 s.", "Our DFT code, r²SCAN relaxation (10 atoms, 256 k-points, spin-polarised, 9 steps): 64 s on 16 vCPUs (AMD EPYC).", "Our DFT code, r²SCAN single point with band energies (5 atoms, 1,200 k-points, bands at 284 k-points, spin-polarised): 11 s on 16 vCPUs (AMD EPYC).", "Together these used 50 vCPU-minutes."]}}